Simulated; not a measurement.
{"formula": "Ti2Ir5ZnB2", "space_group": "P4/mbm", "property": "orbital make-up of the electronic states", "method": {"name": "r²SCAN, with Löwdin's projections of the states", "program": "our DFT code", "known_error": "In our tests on 61 crystals, our DFT code and VASP agreed within 0.05 eV on a centre and 1 point on a share nine times in ten, but another choice of orbitals often changes a share by 10 to 60% of itself, and typically moves a centre by 0.1 eV, or by 0.3 for an early metal's d and 0.7 for a metal's p."}, "notes": ["Our DFT code projects the states on free atoms' orbitals, made orthogonal by Löwdin's method, and our own script averages over energy, so counts and shares are approximate.", "A shell's centre is the mean energy of the middle 80% of its filled states, over all its element's atoms, and its marks are the means around their 10% and 90% points. Its count includes its share of the bonds, so a formally empty shell has one too.", "In our tests against measurement (in arXiv:1505.05245 and arXiv:2007.11150), r²SCAN put the d states of Zn and Cd 1.6 to 3.2 eV too high.", "Energies are from the Fermi level, and states are counted down to −12 eV, or −17 for Ti 3d, Zn 3d and B 2p. A shell may have gaps between its marks, so its centre is a mean and needn't be a level. Weight in a distant band can pull a mark far out, and the centre too.", "Densities of states are of both spins, and are converged to about 5%, except beside narrow peaks and in dips. Those at the Fermi level are averaged over about 0.1 eV, so beside a steep edge they take in its tail.", "The rest of the states lies in shells that aren't named, such as most elements' outer s, or in no orbital, as between the atoms. Most metals' empty p shells aren't projected on, so their neighbours' counts and shares take in part of that weight.", "These states are calculated without spin–orbit coupling, which would split Ir 5d."], "caution": "The crystal's structure or ground state is in some doubt; see the notes after the results.", "values": {"filled_shells": {"Ti 3d": {"electrons_per_atom": 2.8, "centre_eV": -2.94, "lower_mark_eV": -6.3, "upper_mark_eV": -0.7}, "Ir 5d": {"electrons_per_atom": 8.0, "centre_eV": -4.13, "lower_mark_eV": -7.2, "upper_mark_eV": -1.8}, "Zn 3d": {"electrons_per_atom": 9.9, "centre_eV": -7.66, "lower_mark_eV": -8.1, "upper_mark_eV": -6.2}, "B 2p": {"electrons_per_atom": 2.7, "centre_eV": -5.98, "lower_mark_eV": -8.6, "upper_mark_eV": -2.3}}, "states_at_the_fermi_level_per_eV_per_atom": 0.2, "mean_states_per_eV_per_atom_in_ranges_from_the_fermi_level": {"−1.5 to 0 eV": 0.31, "−0.3 to 0 eV": 0.16, "0 to 0.3 eV": 0.34, "0 to 1.5 eV": 0.9}, "shares_at_the_fermi_level_percent": {"Ir 5d": 51, "Ti 3d": 37, "B 2p": 4, "the rest": 7}, "states_at_the_fermi_level_per_eV_per_atom_of_its_element": {"Ti 3d": 0.38, "Ir 5d": 0.21, "Zn 3d": 0.007, "B 2p": 0.043}}, "structure": {"cell": {"a": 9.248, "c": 2.981}, "sites": [["Ti", "4g", 0.1765, 0.6765, 0], ["Ir", "2c", 0, 0.5, 0.5], ["Ir", "8j", 0.071, 0.2154, 0.5], ["Zn", "2a", 0, 0, 0], ["B", "4g", 0.3738, 0.8738, 0]], "relaxed_in": "r²SCAN", "starting_structure": "a calculated one from the Alexandria database"}, "ground_state": {"method": "r²SCAN", "program": "our DFT code", "energy_above_hull_meV_per_atom": 30, "magnetic_order": "antiferromagnetic", "kind_of_order_is_decided_in_this_method": false}, "notes_on_the_results": {"notes": ["Within 1.5 eV of the Fermi level the density of states, per eV and atom and averaged over about 0.1 eV, is highest (1.37) at +0.60 eV. Within 1.5 eV of the Fermi level it is lowest (0.15) at −0.20 eV.", "The remaining notes are on the crystal's structure and ground state.", "The magnetic order is undecided, since the lowest states are too close to rank with confidence. DFT often gives a metal weak moments that the real one lacks, so this one's may not be real."]}, "run_times": {"this_property": ["Our DFT code, r²SCAN single point with density of states (20 atoms, 192 k-points, 1,078-point k-mesh for the density of states, spin-polarised): 9.9 min on 16 vCPUs (Intel Xeon)."]}}